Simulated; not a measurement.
{"material": "amorphous SiO₂/largely crystalline HfO₂ with an oxide layer of 50% Hg and 50% Ta", "family": "dipole layers between amorphous silica and largely crystalline hafnia", "design": {"dopant": "Hg", "codopant": "Ta", "share": 50}, "added_cations_1e14_per_cm2": {"Hg": 3.63, "Ta": 3.63}, "method": "Learned potentials made this structure. NEP89 quenched the two films, and PET-MAD relaxed them, and then, with every mass set to 25 u, melted the middle of the stack at 5000 K, held it at 3200 K for 4.5 ps, cooled it to 1400 K in 9 ps and then to 100 K, and relaxed it. r²SCAN at 500 eV (PAW, Γ point, dipole correction) then relaxed it for up to 12 steps, towards 0.12 eV/Å. Atoms tagged 0 stayed where the potentials put them, and those tagged 2 moved as one body. The undoped stacks' and crystalline oxides' values were calculated beforehand in the DFT code, with the same PAW files. A threshold shift is the vacuum step of a blank, which is the same stack with a layer of HfO₂, less this stack's.", "check_against_measurements": "This method missed its check: for six elements, differences between mean shifts were 0.32 V off, where 0.25 was allowed and predicting no change gives 0.44. That supports a large change's direction, and not its size. The other quantities are unchecked. No measured shift was compared for Hg.", "limits": "There is no silicon channel, gate metal or fixed charge, and the layer was put at the interface by hand. The potentials have no explicit long-range electrostatics. PET-MAD's energies favour large dipoles more than r²SCAN's do, so it probably exaggerates differences between layers. The slab's free faces can set its gap. The melt's height is fixed by an assumed volume for each oxide, which the added thickness mostly repeats.", "note": "This is one small glass. Its step scatters from glass to glass by 0.6 to 1.2 V, depending on the layer, so only the mean of many is a prediction. A state's shares are as the DFT code divides it among the atoms, and another division would give other shares.", "zero_of_the_shifts": "The blank only adds HfO₂ to HfO₂, which should shift nothing, yet its vacuum step lies 0.26 ± 0.05 V from that of the stack with no layer, for an unknown cause. So the zero of these shifts is unsure by about that much, and those from the blank were mostly more negative than the measured ones.", "r2SCAN": {"vacuum_step_hafnia_less_silica_eV": -1.083, "slab_gap_eV": 1.995, "highest_filled_state_shares": {"O": 0.81, "Si": 0.0, "Hf": 0.02, "Ta": 0.02, "Hg": 0.15}, "lowest_empty_state_shares": {"O": 0.39, "Si": 0.01, "Hf": 0.02, "Ta": 0.03, "Hg": 0.55}, "threshold_shift_V": -0.505, "largest_force_left_eV_per_angstrom": 0.064, "dopants": {"Hg": {"effective_coordination_number": 2.91, "oxygen_bond_angstrom": 2.246, "share_of_its_oxygens_on_Si": 0.08, "share_of_its_oxygens_on_Hf": 0.83}, "Ta": {"effective_coordination_number": 4.82, "oxygen_bond_angstrom": 1.936, "share_of_its_oxygens_on_Si": 0.21, "share_of_its_oxygens_on_Hf": 0.58}}, "Si_O_Si_bridges": 44, "oxygens_on_one_Si": 8, "O_O_bonds": 1}, "structure_from_the_learned_potentials": {"cell_angstrom": [10.5, 10.5, 29.0], "elements": "O Si O O Si O O O O O O O Si Si O O Si Si O O Si O O O O O O Si Si O Si Si O Si Si Si O Si O O O Si Si O O O O O Si Si O O Si Si O O O O O O Si O O O O Si O O O O Si O O O O Hf O O Hf O O O O O O O Hf O O O O O O Hf O O O O Hf O O O Hf Hf O O Hf Hf O O O O O O O O Hf O Hf O Hf Hf O Hf O Hf O Hf O Hf Hf O Hf O O Hf O Hf Hf O O Hf O Hf Ta O O O O Ta O Ta O O Hg O Hg O Hg O O Ta O Hg O O", "tags": "1110101000100111000001001001111110110001010111110001001000010100101100101222221122111122212121221122121111222111111212221222212121112121222112111111111111111111111111", "positions_angstrom": [[2.243, 5.369, 9.826], [2.185, 8.042, 11.861], [10.35, 1.681, 10.783], [10.174, 3.996, 5.068], [6.652, 0.19, 13.813], [6.128, 1.006, 5.546], [5.677, 1.579, 10.048], [4.032, 7.667, 8.169], [0.287, 7.834, 7.384], [8.171, 8.088, 7.733], [5.601, 10.333, 12.627], [9.475, 1.37, 5.459], [5.433, 10.312, 6.44], [3.006, 4.044, 9.292], [9.842, 8.674, 9.727], [8.252, 0.209, 11.706], [9.619, 8.668, 8.134], [2.504, 10.096, 6.702], [2.319, 4.42, 5.446], [2.261, 8.677, 5.9], [0.765, 8.012, 5.839], [6.969, 7.006, 9.811], [1.303, 0.606, 6.329], [10.314, 9.224, 5.229], [7.377, 5.501, 11.902], [5.412, 8.695, 6.123], [7.575, 3.194, 5.37], [1.362, 5.559, 11.176], [4.895, 9.107, 11.822], [4.251, 3.727, 10.262], [7.177, 7.043, 11.413], [8.7, 1.556, 10.838], [10.086, 4.011, 9.632], [4.936, 7.294, 6.865], [4.768, 2.424, 11.094], [0.623, 3.042, 10.378], [6.409, 2.52, 7.672], [6.594, 1.3, 8.734], [6.242, 6.45, 7.312], [1.925, 2.806, 9.446], [8.523, 5.543, 8.292], [9.999, 7.913, 11.146], [10.264, 0.127, 6.113], [8.098, 1.253, 9.362], [8.214, 2.905, 11.57], [3.432, 8.826, 12.509], [3.97, 0.56, 16.49], [5.877, 7.811, 12.0], [9.132, 2.937, 5.776], [0.816, 5.0, 5.7], [6.099, 10.469, 7.923], [2.355, 8.098, 10.232], [6.217, 2.586, 6.047], [9.75, 4.507, 8.166], [2.185, 6.447, 12.256], [9.269, 3.171, 7.381], [0.504, 5.069, 7.298], [4.152, 6.164, 5.989], [0.719, 6.55, 5.136], [4.585, 9.343, 10.219], [3.755, 4.588, 6.219], [1.046, 4.008, 11.665], [2.544, 9.824, 8.294], [3.454, 4.271, 7.783], [0.657, 8.609, 12.084], [7.463, 6.754, 8.305], [3.602, 1.508, 11.683], [5.652, 3.062, 12.35], [3.888, 0.28, 6.299], [4.923, 3.544, 5.721], [3.411, 8.763, 9.212], [9.679, 10.195, 7.576], [1.311, 0.569, 19.698], [2.637, 2.373, 21.912], [10.411, 2.365, 22.107], [4.041, 7.615, 22.402], [2.669, 0.616, 23.863], [7.921, 0.617, 23.863], [10.359, 4.163, 18.684], [2.686, 8.529, 15.323], [10.405, 5.862, 22.111], [7.915, 4.116, 23.878], [10.496, 6.381, 10.87], [9.018, 4.045, 20.27], [1.135, 2.752, 18.098], [6.86, 9.363, 14.717], [9.288, 4.112, 22.402], [2.665, 4.114, 23.873], [0.23, 0.61, 23.922], [8.766, 8.791, 18.013], [2.629, 5.859, 21.915], [6.52, 3.999, 19.879], [7.878, 5.859, 21.917], [7.648, 5.822, 19.81], [7.888, 2.375, 21.917], [10.412, 9.36, 22.103], [6.323, 5.821, 18.178], [3.769, 7.643, 20.257], [1.379, 2.364, 23.494], [7.918, 7.613, 23.868], [5.752, 7.614, 16.542], [5.477, 7.619, 23.932], [5.043, 7.579, 18.522], [7.649, 2.22, 16.293], [8.364, 3.11, 14.322], [7.806, 4.32, 16.527], [4.041, 4.116, 22.402], [6.63, 2.368, 23.499], [5.158, 9.364, 22.11], [3.866, 2.415, 18.459], [8.954, 0.57, 20.195], [1.201, 7.621, 20.153], [9.041, 7.672, 20.287], [3.756, 4.195, 20.252], [3.73, 9.304, 18.254], [0.227, 7.613, 23.927], [4.975, 4.171, 18.559], [5.481, 0.616, 23.925], [9.293, 7.611, 22.399], [5.474, 4.116, 23.931], [7.726, 9.414, 19.772], [4.047, 0.618, 22.398], [2.666, 7.612, 23.869], [6.625, 5.865, 23.502], [5.162, 2.368, 22.109], [7.72, 2.276, 19.743], [5.154, 5.867, 22.116], [2.331, 9.343, 19.831], [2.636, 9.363, 21.914], [2.404, 5.882, 19.837], [10.329, 7.502, 18.651], [1.214, 4.146, 20.192], [1.378, 9.36, 23.494], [1.052, 0.334, 15.921], [7.888, 9.363, 21.915], [2.283, 2.37, 19.757], [0.224, 4.111, 23.928], [9.298, 0.612, 22.397], [6.628, 9.364, 23.496], [6.522, 7.64, 19.905], [1.02, 5.848, 18.265], [1.374, 5.86, 23.498], [9.061, 5.862, 18.424], [4.933, 0.62, 18.522], [6.702, 5.704, 16.093], [8.129, 0.611, 13.107], [6.308, 2.186, 17.827], [6.459, 0.641, 19.922], [8.209, 0.295, 16.452], [7.387, 8.859, 16.471], [8.536, 7.837, 11.83], [7.22, 3.913, 12.92], [6.507, 5.103, 14.304], [6.338, 1.448, 14.794], [4.246, 2.541, 15.838], [3.785, 0.536, 20.225], [10.344, 0.71, 17.774], [8.082, 7.14, 15.958], [10.334, 2.296, 14.008], [6.314, 9.49, 18.061], [1.225, 8.903, 17.95], [2.418, 9.741, 16.53], [8.916, 2.56, 18.071], [2.142, 1.774, 13.082], [3.824, 5.923, 18.373], [5.022, 4.416, 16.432]]}, "structure_after_r2SCAN": {"cell_angstrom": [10.5, 10.5, 29.0], "elements": "O Si O O Si O O O O O O O Si Si O O Si Si O O Si O O O O O O Si Si O Si Si O Si Si Si O Si O O O Si Si O O O O O Si Si O O Si Si O O O O O O Si O O O O Si O O O O Si O O O O Hf O O Hf O O O O O O O Hf O O O O O O Hf O O O O Hf O O O Hf Hf O O Hf Hf O O O O O O O O Hf O Hf O Hf Hf O Hf O Hf O Hf O Hf Hf O Hf O O Hf O Hf Hf O O Hf O Hf Ta O O O O Ta O Ta O O Hg O Hg O Hg O O Ta O Hg O O", "tags": "1110101000100111000001001001111110110001010111110001001000010100101100101222221122111122212121221122121111222111111212221222212121112121222112111111111111111111111111", "positions_angstrom": [[2.213, 5.352, 9.817], [2.154, 8.015, 11.866], [10.336, 1.652, 10.778], [10.174, 3.996, 5.068], [6.485, 0.111, 13.69], [6.128, 1.006, 5.546], [5.622, 1.541, 10.003], [4.032, 7.667, 8.169], [0.287, 7.834, 7.384], [8.171, 8.088, 7.733], [5.567, 10.328, 12.401], [9.475, 1.37, 5.459], [5.433, 10.312, 6.44], [2.97, 4.028, 9.276], [9.826, 8.653, 9.73], [8.252, 0.158, 11.723], [9.619, 8.668, 8.134], [2.504, 10.096, 6.702], [2.319, 4.42, 5.446], [2.261, 8.677, 5.9], [0.765, 8.012, 5.839], [6.971, 6.966, 9.815], [1.303, 0.606, 6.329], [10.314, 9.224, 5.229], [7.367, 5.462, 11.944], [5.412, 8.695, 6.123], [7.575, 3.194, 5.37], [1.337, 5.529, 11.17], [4.863, 9.03, 11.744], [4.208, 3.694, 10.242], [7.164, 6.99, 11.418], [8.691, 1.51, 10.846], [10.062, 3.997, 9.633], [4.936, 7.294, 6.865], [4.688, 2.357, 11.043], [0.599, 3.018, 10.363], [6.409, 2.52, 7.672], [6.594, 1.3, 8.734], [6.242, 6.45, 7.312], [1.881, 2.795, 9.4], [8.523, 5.543, 8.292], [9.974, 7.887, 11.149], [10.264, 0.127, 6.113], [8.087, 1.214, 9.371], [8.177, 2.848, 11.559], [3.426, 8.782, 12.487], [3.402, 0.337, 16.242], [5.839, 7.74, 11.974], [9.132, 2.937, 5.776], [0.816, 5.0, 5.7], [6.099, 10.469, 7.923], [2.319, 8.076, 10.231], [6.217, 2.586, 6.047], [9.75, 4.507, 8.166], [2.16, 6.42, 12.247], [9.269, 3.171, 7.381], [0.504, 5.069, 7.298], [4.152, 6.164, 5.989], [0.719, 6.55, 5.136], [4.562, 9.291, 10.166], [3.755, 4.588, 6.219], [1.036, 3.973, 11.65], [2.544, 9.824, 8.294], [3.454, 4.271, 7.783], [0.629, 8.583, 12.083], [7.463, 6.754, 8.305], [3.479, 1.487, 11.617], [5.601, 2.947, 12.28], [3.888, 0.28, 6.299], [4.923, 3.544, 5.721], [3.368, 8.734, 9.199], [9.679, 10.195, 7.576], [0.685, 0.335, 19.421], [1.972, 2.144, 21.701], [9.747, 2.136, 21.896], [3.376, 7.385, 22.191], [2.005, 0.387, 23.652], [7.256, 0.388, 23.653], [9.739, 3.947, 18.502], [2.059, 8.386, 15.006], [9.74, 5.632, 21.9], [7.25, 3.886, 23.667], [10.47, 6.352, 10.878], [8.371, 3.837, 20.078], [0.529, 2.55, 17.883], [6.493, 9.24, 14.551], [8.623, 3.883, 22.192], [2.0, 3.884, 23.662], [-0.434, 0.381, 23.711], [8.171, 8.582, 17.844], [1.964, 5.63, 21.704], [5.878, 3.779, 19.675], [7.214, 5.63, 21.706], [7.022, 5.611, 19.614], [7.223, 2.146, 21.706], [9.747, 9.13, 21.892], [5.694, 5.616, 18.0], [3.134, 7.422, 20.024], [0.714, 2.135, 23.284], [7.253, 7.383, 23.657], [5.199, 7.395, 16.324], [4.812, 7.39, 23.721], [4.421, 7.356, 18.302], [7.165, 2.078, 16.183], [8.183, 2.998, 14.325], [7.249, 4.148, 16.439], [3.376, 3.887, 22.191], [5.965, 2.138, 23.288], [4.493, 9.135, 21.9], [3.252, 2.192, 18.211], [8.31, 0.341, 20.004], [0.572, 7.406, 19.943], [8.401, 7.449, 20.082], [3.114, 3.956, 20.021], [3.123, 9.09, 18.012], [-0.438, 7.384, 23.716], [4.362, 3.948, 18.34], [4.816, 0.387, 23.714], [8.628, 7.381, 22.188], [4.809, 3.886, 23.72], [7.089, 9.203, 19.585], [3.382, 0.388, 22.188], [2.001, 7.383, 23.659], [5.96, 5.636, 23.292], [4.498, 2.139, 21.899], [7.078, 2.062, 19.562], [4.49, 5.638, 21.905], [1.72, 9.113, 19.599], [1.971, 9.134, 21.703], [1.78, 5.653, 19.616], [9.723, 7.275, 18.449], [0.58, 3.918, 20.0], [0.713, 9.131, 23.284], [0.471, 0.181, 15.699], [7.223, 9.134, 21.704], [1.672, 2.157, 19.521], [-0.441, 3.882, 23.718], [8.633, 0.383, 22.186], [5.963, 9.135, 23.286], [5.878, 7.44, 19.691], [0.412, 5.624, 18.06], [0.709, 5.63, 23.288], [8.448, 5.652, 18.251], [4.319, 0.405, 18.299], [6.136, 5.503, 15.929], [8.04, 0.496, 13.132], [5.73, 1.971, 17.638], [5.811, 0.42, 19.721], [7.761, 0.132, 16.349], [6.848, 8.642, 16.31], [8.513, 7.799, 11.835], [7.127, 3.825, 12.885], [6.12, 4.923, 14.146], [6.013, 1.346, 14.628], [3.692, 2.322, 15.564], [3.14, 0.312, 19.997], [9.728, 0.433, 17.609], [7.542, 6.93, 15.818], [10.207, 2.082, 14.147], [5.718, 9.296, 17.831], [0.634, 8.651, 17.693], [1.821, 9.548, 16.269], [8.339, 2.36, 17.951], [2.055, 1.756, 13.082], [3.204, 5.696, 18.148], [4.48, 4.187, 16.207]]}, "run_times": ["melt and quench of 2 cells with the learned potential PET-MAD, 64 runs (166 atoms): 2,967 to 5,848 s each on 4 vCPUs (AMD EPYC, Intel Xeon).", "r²SCAN relaxation, 120 runs (166 atoms): 178 to 1,209 s each on 16 vCPUs (AMD EPYC, Intel Xeon).", "HSE06 single point, 3 runs (166 atoms): 631 to 930 s each on 16 vCPUs (AMD EPYC, Intel Xeon)."]}